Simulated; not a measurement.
{"formula": "YbIn3", "space_group": "Pm-3m", "property": "relaxed structure and ground state", "method": {"name": "LAK", "program": "VASP 6.6.1", "in_general": "The crystal is relaxed with density functional theory in VASP, a plane-wave PAW code, using LAK, a meta-GGA functional, with spin. DFT starts from a learned potential's guess (PET-MAD or PET-OMat) where that lies near the starting structure, and from the starting structure too where the guess goes far. A few collinear magnetic orders are tried wherever a moment survives, and the relaxation keeps the starting symmetry unless such an order lowers it. All this is at 0 K, for perfectly ordered crystals, without zero-point energy, spin–orbit coupling, a Hubbard U or long-range dispersion forces. VASP gives the energies, forces and stresses, and our own optimiser moves the atoms and the cell, with the stress corrected for the finite cutoff."}, "notes": ["Yb's 4f electrons are in the valence. Functionals often place such levels poorly, and we haven't tested LAK on them."], "values": {"volume_Å3_per_atom": 25.98, "density_g_per_cm3": 8.27, "formation_energy_eV_per_atom": -0.434, "band_gap_eV": 0.0, "magnetic_order": "none"}, "structure": {"cell": {"a": 4.701}, "sites": [["Yb", "1a", 0, 0, 0], ["In", "3c", 0, 0.5, 0.5]], "relaxed_in": "LAK", "starting_structure": "a measured one from the Crystallography Open Database", "before_relaxation": {"space_group": "Pm-3m", "cell": {"a": 4.611}, "sites": [["Yb", "1a", 0, 0, 0], ["In", "3c", 0, 0.5, 0.5]]}}, "measured": ["Measured at an unlisted temperature: a = 4.611 Å (Buschow et al., Journal of Chemical Physics 50, 137, 1969; COD 1537967). The relaxed volume is 6.0% larger."], "notes_on_the_results": {"notes": ["Relaxed YbIn₃: space group Pm-3m, 4 atoms in the primitive cell, 25.98 Å³ per atom, 8.27 g/cm³", "Neighbours: Yb has 12 In at 3.32 Å [cuboctahedron]. In has 4 Yb at 3.32 Å and 8 In at 3.32 Å [cuboctahedron].", "Formation energy: −0.434 eV per atom, from fcc Yb (space group Fm-3m) and tetragonal In (space group I4/mmm).", "Magnetism: no moments survive from a start with parallel spins. The first, coarse run had moments, which died in the relaxation.", "Band gap (LAK): none, so it is a metal. The density of states at the Fermi level, averaged over about 0.1 eV, is 0.43 per eV per atom."]}, "run_times": {"this_calculation": ["VASP, LAK single point (4 atoms, 54 k-points, spin-polarised, light settings): 8.6 min on 4 vCPUs (AMD EPYC).", "The learned potential PET-OMat, finite-difference Hessian to precondition DFT's relaxation, 3 runs (4 atoms): 7 to 11 s each on 4 vCPUs (Intel Xeon), summing to 27 s.", "VASP, LAK relaxation, 2 runs (4 atoms, 256 k-points, spin-polarised): 8.6 min (3 steps) and 9.1 min (2 steps) on 4 vCPUs (AMD EPYC).", "VASP, LAK relaxation (4 atoms, 1,024 k-points, 3 steps): 4.0 min on 16 vCPUs (AMD EPYC).", "VASP, LAK single point with band energies (4 atoms, 500 k-points, bands at 72 k-points): 5.5 min on 4 vCPUs (AMD EPYC).", "Together these used 3.2 vCPU-hours."]}}